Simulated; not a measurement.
{"material": "amorphous La₀.₆Tm₀.₄O₁.₅ on 4H-SiC", "family": "amorphous insulators on GaN and silicon carbide", "design": {"channel": "4H-SiC", "host": "La", "guest": "Tm", "share": 0.4, "nitrogen": 0}, "what": "band alignment of amorphous La₀.₆Tm₀.₄O₁.₅ on 4H-SiC(0001)", "method": "The line-up is the mean of 10 stacks in r²SCAN, and the insulator's edges are the median of 6 vibrating cells in dielectric-dependent PBE0. All were quenched with the learned potential PET-MAD. The channel's edges are HSE06's, with spin–orbit coupling. The code is our DFT code, but for the channel's lattice and spin–orbit shift and the permittivity, which are VASP's. The interfaces are abrupt, with no interlayer. A stack has a gap if r²SCAN gives it over 0.3 eV at its one k-point. The others are averaged in, and the barriers are unsound if they are the majority. The optical permittivity is from r²SCAN in VASP.", "check_against_measurements": {"summary": "Barriers for holes were compared with 18 photoemission values from three groups, mostly of simple oxides on GaN. A change of insulator within one group's values was 0.63 eV off, against 1.03 eV for predicting no change, but among the metal oxides alone it was hardly better than predicting no change. Barriers for electrons failed the same check (1.6 eV off, no better than no change), and oxynitrides, the interface's own dipole and the other properties are unchecked.", "properties": {"barrier for holes": {"bar": "missed, with an error in a change of 0.63 eV, where 0.5 was allowed and predicting no change gives 1.03", "least_change_taken_as_resolved": "0.65 eV"}}, "failed": {"barrier for electrons": "an error in a change of 1.63 eV, against a bar of 0.50 and 1.60 for predicting no change"}}, "known_limit": "Against 12 measured cases on GaN and SiC, ten of this method's conduction edges were within about 0.8 eV, as often high as low. MgO's was about 3 eV too low, and that of an oxide of Al and Ti 1.5 eV too high. So a change in the barrier for electrons between insulators was no better than predicting none. Where our DFT code holds a lanthanide's 4f shell in the core, it uses pslibrary's PAW files with an added f projector. That projector was set by agreement with VASP, so a repeat in VASP isn't wholly independent.", "caveats": ["The learned potential treated Tm as Lu. DFT has Tm with its 4f shell in the core, so the edges leave out any 4f levels.", "By our own rule, a cell is partly crystallised if its cations' strongest Bragg peak is over half a perfect crystal's. Glassy ones have 0.15 to 0.4 of it, and some lie between.", "The hybrid's gaps of these glasses can miss those of real films by about 2 eV either way. Silica's is 9.9 eV against a measured 8.9 (Afanas'ev and Stesmans, 2000), and MgO's barriers on GaN are 2.3 eV for holes and 0.1 for electrons, against a measured 1.2 and 2.8 (Supardan and colleagues, 2019)."], "percent_of_stacks_with_a_gap": 100.0, "channel_gap_ev": 3.137, "values": {"electron_barrier_ev": 0.132, "hole_barrier_ev": 2.111, "insulator_gap_ev": 5.38, "density_g_cm3": 7.094, "optical_permittivity": 4.054}, "standard_errors_of_sampling": {"electron_barrier_ev": 0.199, "hole_barrier_ev": 0.14, "insulator_gap_ev": 0.127, "density_g_cm3": 0.097, "optical_permittivity": 0.039}, "partly_crystallised_but_counted_with_the_rest": {"stacks": "3 of 10", "cells_of_the_glass": "0 of 6"}, "definitions": "The barrier for holes is the channel's valence edge less the insulator's, and that for electrons is the insulator's conduction edge less the channel's. By our own rule, the glass's valence edge passes over one filled level for every 20 anions, which in oxides usually puts it 0.2 to 0.7 eV under the highest, and with nitrogen can put it further. Its conduction edge passes over up to as many empty levels that are spread over fewer than ten atoms.", "run_times": ["r²SCAN and HSE06 on the channel's crystal in our DFT code (8 atoms): 8 s on 16 vCPUs (Intel Xeon).", "melt, quench and vibrations of the glass with PET-MAD, 6 runs (95 atoms): 952 to 1,703 s each on 4 vCPUs (AMD EPYC, Intel Xeon).", "r²SCAN relaxation of the glass in our DFT code, 6 runs (95 atoms): 260 to 1,126 s each on 16 vCPUs (Intel Xeon).", "levels of the glass in our DFT code, once with HSE06 and twice with dielectric-dependent PBE0, 6 runs (95 atoms): 362 to 819 s each on 16 vCPUs (Intel Xeon).", "melt and quench of the insulator on the channel with PET-MAD, 10 runs (265 atoms): 527 to 1,507 s each on 16 vCPUs (AMD EPYC, Intel Xeon).", "r²SCAN relaxation of the stack in our DFT code, 10 runs (361 atoms): 283 to 789 s each on 16 vCPUs (Intel Xeon)."]}